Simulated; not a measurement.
{"formula": "YMg2", "space_group": "P6_3/mmc", "property": "vacancy", "of": {"defect": "Mg vacancy", "site": ["Mg", "6h", 0.8291, 0.6582, 0.25], "charge": 0}, "method": {"name": "r²SCAN supercell, relaxed in a fixed cell", "program": "our DFT code", "known_error": "In 25 pure metals the vacancy's energy was 0.3 eV from the measured one on average and up to 1.1 eV off; no alloy or metallic compound was checked, and of magnetic compounds only two oxides, whose O vacancies were 0.3 and 0.9 eV too high."}, "notes": ["It is in a supercell of 48 atoms that repeats every 9.9 Å.", "Its cell was run without spin, so no moment was looked for.", "In the compound the chemical potential of Mg is at most its element's, and wherever it is lower, the vacancy costs less by as much.", "An element's sites are numbered in the order in which the structure lists them."], "structure": {"cell": {"a": 6.051, "c": 9.866}, "sites": [["Y", "4f", "1/3", "2/3", 0.0652], ["Mg", "2a", 0, 0, 0], ["Mg", "6h", 0.8291, 0.6582, 0.25]], "relaxed_in": "r²SCAN", "starting_structure": "a measured one from the Crystallography Open Database"}, "values": {"formation_energy_with_its_atom_put_in_its_element_eV": 1.5, "the_same_with_no_atom_moved_eV": 1.56, "element_as": "hcp Mg (space group P6_3/mmc)", "change_of_net_moment_muB": null}, "ground_state": {"method": "r²SCAN", "program": "our DFT code", "energy_above_hull_meV_per_atom": 0, "magnetic_order": "none"}, "repeats": [{"of": "a vacancy", "report": ["Where the record gives no value, any figure that this repeat has for it isn't a value either.", "Vacancy of Mg, by VASP in r²SCAN, with the atoms where our DFT code left them: 1.52 eV, against hcp Mg (space group P6_3/mmc). VASP was run without spin, since the first relaxation ended with no moment, so it doesn't check the moment.", "It ran on the relaxation's k-points, where it gave 1.47 eV, and takes the first calculation's correction for finer ones. Its own bands weren't checked for crowding by electrons or holes.", "The repeat keeps the first calculation's atoms and supercell, so it doesn't show whether a lower form was missed, or test the supercell's size."]}], "notes_on_the_results": {"notes": ["Of the sites that DFT relaxed, the cheapest is Mg2.", "Relaxing moves the nearest atoms: 6 Mg by 0.06 Å inwards on average; 4 Y by 0.07 Å outwards.", "A learned potential (PET-OMat) gave DFT its first guesses, and found no other low minimum by pushing the atoms around this vacancy. Also relaxed: Mg1, 0.05 eV higher (its largest move is Mg's 0.06 Å)."]}, "run_times": {"this_property": ["The learned potential PET-OMat, relaxations of a supercell with a vacancy (47 atoms, 2 defect positions): 28 s on 16 vCPUs (Intel Xeon).", "Our DFT code, r²SCAN relaxation in a fixed cell, 3 runs (3×3×3 k-mesh): from 22 s to 54 s (both of those: 47 atoms, 4 steps) on 16 vCPUs (Intel Xeon), summing to 2.0 min.", "Our DFT code, r²SCAN single point, 2 runs (12 atoms): 11 s (108 k-points) and 29 s (600 k-points) on 4 vCPUs (Intel Xeon).", "Our DFT code, r²SCAN single point, 4 runs (47 atoms): from 17 s (3×3×3 k-mesh) to 1.7 min (150 k-points) on 16 vCPUs (Intel Xeon), summing to 3.1 min.", "Together these used 92 vCPU-minutes.", "Its runs, timed or not, include those on the perfect crystal, but not any shared ones behind its element's energy."]}}